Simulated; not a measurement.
{"formula": "Zr5Rh2In4", "space_group": "Pbam", "property": "orbital make-up of the electronic states", "method": {"name": "r²SCAN, with Löwdin's projections of the states", "program": "our DFT code", "known_error": "In our tests on 61 crystals, our DFT code and VASP agreed within 0.05 eV on a centre and 1 point on a share nine times in ten, but another choice of orbitals often changes a share by 10 to 60% of itself, and typically moves a centre by 0.1 eV, or by 0.3 for an early metal's d and 0.7 for a metal's p."}, "notes": ["Our DFT code projects the states on free atoms' orbitals, made orthogonal by Löwdin's method, and our own script averages over energy, so counts and shares are approximate.", "A shell's centre is the mean energy of the middle 80% of its filled states, over all its element's atoms, and its marks are the means around their 10% and 90% points. Its count includes its share of the bonds, so a formally empty shell has one too.", "Energies are from the Fermi level, and states are counted down to −12 eV, or −17 for Zr 4d, In 5s and In 5p. A shell may have gaps between its marks, so its centre is a mean and needn't be a level. Weight in a distant band can pull a mark far out, and the centre too.", "Densities of states are of both spins, and are converged to about 5%, except beside narrow peaks and in dips. Those at the Fermi level are averaged over about 0.1 eV, so beside a steep edge they take in its tail.", "The rest of the states lies in shells that aren't named, such as most elements' outer s, or in no orbital, as between the atoms. Most metals' empty p shells aren't projected on, so their neighbours' counts and shares take in part of that weight.", "These states are calculated without spin–orbit coupling, which would split In 5p."], "structure": {"cell": {"a": 7.601, "b": 17.472, "c": 3.406}, "sites": [["Zr", "2a", 0, 0, 0], ["Zr", "4g", 0.1387, 0.4193, 0], ["Zr", "4g", 0.2385, 0.7219, 0], ["Rh", "4h", 0.0533, 0.3069, 0.5], ["In", "4h", 0.0596, 0.8501, 0.5], ["In", "4h", 0.1984, 0.5675, 0.5]], "relaxed_in": "r²SCAN", "starting_structure": "a measured one from the Crystallography Open Database"}, "values": {"filled_shells": {"Zr 4d": {"electrons_per_atom": 3.0, "centre_eV": -2.21, "lower_mark_eV": -5.0, "upper_mark_eV": -0.5}, "Rh 4d": {"electrons_per_atom": 8.3, "centre_eV": -3.24, "lower_mark_eV": -4.2, "upper_mark_eV": -1.7}, "In 5s": {"electrons_per_atom": 1.1, "centre_eV": -6.33, "lower_mark_eV": -8.1, "upper_mark_eV": -2.9}, "In 5p": {"electrons_per_atom": 2.3, "centre_eV": -2.83, "lower_mark_eV": -6.0, "upper_mark_eV": -0.9}}, "states_at_the_fermi_level_per_eV_per_atom": 0.27, "mean_states_per_eV_per_atom_in_ranges_from_the_fermi_level": {"−1.5 to 0 eV": 0.62, "−0.3 to 0 eV": 0.34, "0 to 0.3 eV": 0.41, "0 to 1.5 eV": 0.81}, "shares_at_the_fermi_level_percent": {"Zr 4d": 59, "In 5p": 16, "Rh 4d": 14, "In 5s": 2, "the rest": 10}, "states_at_the_fermi_level_per_eV_per_atom_of_its_element": {"Zr 4d": 0.36, "Rh 4d": 0.2, "In 5s": 0.015, "In 5p": 0.12}}, "ground_state": {"method": "r²SCAN", "program": "our DFT code", "energy_above_hull_meV_per_atom": 0, "magnetic_order": "none"}, "notes_on_the_results": {"notes": ["Within 1.5 eV of the Fermi level the density of states, per eV and atom and averaged over about 0.1 eV, is highest (1.28) at +1.45 eV. Within 1.5 eV of the Fermi level it is lowest (0.27) at the Fermi level."]}, "run_times": {"this_property": ["Our DFT code, r²SCAN single point with density of states (22 atoms, 150 k-points, 684-point k-mesh for the density of states): 93 s on 16 vCPUs (AMD EPYC)."]}}